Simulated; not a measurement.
{"formula": "TmAuIn", "space_group": "P-62m", "property": "plasma frequency and Fermi velocity", "method": {"name": "r²SCAN", "program": "Our DFT code and BoltzTraP2 26.3.1", "known_error": "In our tests on 28 metals, its plasma frequencies missed the measured ones by 13% in the median and were mostly too high, most of all in the magnets Fe and FeSn, at 1.7 and 2.6 times the measured."}, "notes": ["BoltzTraP2 interpolated the bands from 594 irreducible k-points. The sums over the Fermi surface are at 300 K, without spin–orbit coupling. The plasma frequency is Drude's, unscreened. All electrons are taken to have one mean free path λ, which isn't calculated. Correlations that make electrons heavier are left out.", "The remaining notes are on the crystal's structure and ground state.", "Tm is calculated as trivalent, with its 4f electrons held in the core, so their moment and levels are left out. Its PAW file is pslibrary's, regenerated with an added f projector that was set by agreement with VASP.", "The ground state's values with spin–orbit coupling are our DFT code's without it, plus the changes that VASP finds in r²SCAN, since our DFT code can't add it with our PAW files that hold 4f electrons in the core."], "caution": "The crystal's structure or ground state is in some doubt; see the notes after the results.", "values": {"plasma_frequency_eV": 3.56, "rms_fermi_velocity_1e5_m_per_s": 6.02, "resistivity_times_mean_free_path_1e-16_ohm_m2": 24.6, "lowest_plasma_frequency_eV": 1.83, "highest_plasma_frequency_eV": 5.6, "resistivity_times_mean_free_path_along_best_axis_1e-16_ohm_m2": 10.7, "resistivity_times_mean_free_path_along_worst_axis_1e-16_ohm_m2": 70.9}, "structure": {"cell": {"a": 7.686, "c": 3.867}, "sites": [["Tm", "3f", 0.4022, 0, 0], ["Au", "1a", 0, 0, 0], ["Au", "2d", "1/3", "2/3", 0.5], ["In", "3g", 0.7358, 0, 0.5]], "relaxed_in": "r²SCAN", "starting_structure": "a calculated one from the Materials Project"}, "ground_state": {"method": "r²SCAN", "program": "our DFT code", "energy_above_hull_meV_per_atom": 0, "magnetic_order_without_4f_moments": "none"}, "notes_on_the_results": {"notes": ["The plasma frequency is 1.83 eV in the ab plane and 5.60 along c, with a root mean square of 3.56. On their own k-mesh, these sums have 0.29 states per eV and atom at the Fermi level.", "The resistivity times λ is 70.9 × 10⁻¹⁶ Ω m² in the ab plane and 10.7 along c, with a harmonic mean of 24.6.", "The remaining notes are on the crystal's structure and ground state.", "Learned potentials relaxed some other structures of this formula and put them higher, and DFT didn't calculate them, so one may still be lower."]}, "run_times": {"this_property": ["Our DFT code, r²SCAN single point with band energies, 2 runs (9 atoms, 250 k-points): 25 s (bands at 49 k-points) and 42 s (bands at 108 k-points) on 4 vCPUs (AMD EPYC).", "Our DFT code, r²SCAN single point with band energies, 5 runs (9 atoms, 250 k-points): from 22 s (bands at 320 k-points) to 36 s (bands at 594 k-points) on 16 vCPUs (AMD EPYC), summing to 2.1 min.", "BoltzTraP2, band interpolation and Boltzmann transport, 4 runs (9 atoms, 5 bands): from 5 s (49 irreducible k-points) to 10 s (594 irreducible k-points) on 4 vCPUs (AMD EPYC), summing to 27 s.", "Together these used 40 vCPU-minutes."]}}